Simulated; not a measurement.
{"formula": "Er2HfS5", "space_group": "Pnma", "property": "point defect", "of": {"defect": "interstitial H"}, "method": {"name": "DD-RSH-CAM supercell at one k-point, with the atoms held where r²SCAN left them after a search in PBEsol, and corrected for its size", "program": "VASP 6.6.1, with our DFT code for the band gap and the permittivities, and pydefect 0.10.1 for the correction", "known_error": "Hydrogen's levels were 0.13 eV from measured ones on average in eight semiconductors."}, "notes": ["Charges from +1 to −1 were calculated, in a supercell of 64 atoms whose images lie 10.5 Å apart. There, at one mean-value k-point, away from Γ, VASP relaxed eleven defect structures with PBEsol, and then, with r²SCAN, the best at each charge that the defect held. A relaxation stops, often at its first step in the second functional, once it is predicted to gain under 4 meV more in the first or 8 meV in the second, and that gain is counted. One that runs out of steps may have up to 50 meV left. The size correction (after Kumagai and Oba) uses a static permittivity of 16.8 to 19.1 by axis.", "Only its likeliest places were calculated, so a lower one may have been missed. Only the nearest neighbours are listed, so longer bonds may be left out.", "The remaining notes are on the crystal's structure and ground state.", "Er is calculated as trivalent, with its 4f electrons held in the core, so their moment and levels are left out. Its PAW file is pslibrary's, regenerated with an added f projector that was set by agreement with VASP.", "The gap in r²SCAN is typically 20 to 30% too narrow, by our tests.", "The ground state's values with spin–orbit coupling are our DFT code's without it, plus the changes that VASP finds in r²SCAN, since our DFT code can't add it with our PAW files that hold 4f electrons in the core."], "structure": {"cell": {"a": 11.498, "b": 7.657, "c": 7.207}, "sites": [["Er", "8d", 0.1793, 0.003, 0.0191], ["Hf", "4c", 0.4951, 0.25, 0.0757], ["S", "4c", 0.2078, 0.25, 0.3081], ["S", "4c", 0.3193, 0.25, 0.8299], ["S", "4c", 0.497, 0.25, 0.4485], ["S", "8d", 0.0956, 0.036, 0.6598]], "relaxed_in": "r²SCAN", "starting_structure": "a calculated one from the Materials Project"}, "values": {"host_band_gap_eV": 2.17, "stable_charges": [1, -1], "transition_levels": [{"charges": "+1/-1", "above_valence_band_eV": 1.59, "below_conduction_band_eV": 0.58}]}, "ground_state": {"method": "r²SCAN", "program": "our DFT code", "energy_above_hull_meV_per_atom": 25, "magnetic_order_without_4f_moments": "none"}, "notes_on_the_results": {"notes": ["VASP then ran DD-RSH-CAM on three of the defect's structures and on the perfect cell, with the atoms held. Those are the states that were stable in r²SCAN or might become so, and the hybrid hasn't tested any other charge. The valence-band top is the perfect cell's highest level, moved by r²SCAN's step from its k-point to the true top, and the gap of 2.2 eV is DD-RSH-CAM's by our DFT code. These values leave out spin–orbit coupling, which narrows the ground state's gap by 0.05 eV. The 4f electrons of Er are held in the core, so any band edge, level or trapping that they would bring is left out. DD-RSH-CAM's share of exact exchange falls from 100% at short range to 12% at long range, which is the inverse of the crystal's electronic permittivity, and is half way between at 0.4 Å. Where a band edge is made of d levels whose shell isn't full, DD-RSH-CAM's gap can be far too wide: by 1 to 3 eV in the monoxides from MnO to NiO (Liu et al., 2020, J. Phys.: Condens. Matter 32, 015502). In our tests it is 0.7 eV too wide in TiO₂, whose shell is empty, and in LiCoO₂, whose cobalt has no moment, it is 6.5 eV where HSE06 gives 4.2.", "As the Fermi level rises through the gap, the defect's charge goes from +1 to −1. (+1/−1) lies 1.59 eV above the valence-band top and 0.58 eV below the conduction-band bottom. It takes more than one electron at once (negative U), and there the charge 0 lies 0.55 eV higher by a hydrogen-like estimate.", "Counting from the valence-band top, the study from r²SCAN's energies, in HSE06's gap of 2.1 eV, has (+1/−1) at 1.49 eV. That puts (+1/−1) 0.58 eV below HSE06's conduction-band bottom.", "At a charge of +1, it has 1 S at 1.36 Å. At a charge of −1, it has 1 Hf at 1.91 Å and 1 Er at 2.04 Å."]}, "run_times": {"this_property": ["Our DFT code, r²SCAN DFPT permittivity and Born charges with their ground state (32 atoms, 24 k-points, 144-point k-mesh for the field's response in a reduced basis): 6.5 min on 16 vCPUs (AMD EPYC).", "Our DFT code, RPA@r²SCAN dielectric matrix at one q-point with its ground state (32 atoms, 2 k-points, 2,647 empty bands, 100 eV screening cutoff): 6.9 min on 16 vCPUs (Intel Xeon).", "Our DFT code, DD-RSH-CAM single point (32 atoms, 18 k-points): 3.4 min on 32 vCPUs (Intel Xeon).", "Our DFT code, r²SCAN single point (32 atoms, 18 k-points): 33 s on 4 vCPUs (Intel Xeon).", "Our DFT code, HSE06 single point (32 atoms, 18 k-points): 3.0 min on 32 vCPUs (Intel Xeon).", "Our DFT code, r²SCAN single point with band energies (32 atoms, 32 k-points, bands at 4 k-points): 16 s on 16 vCPUs (AMD EPYC).", "Our DFT code, r²SCAN DFPT Γ-point phonons, permittivity and Born charges with their ground state (32 atoms, 24 k-points, 144-point k-mesh for the field's response in a reduced basis): 31 min on 16 vCPUs (AMD EPYC).", "pydefect, finite-size charge corrections, 13 runs: 2 to 3 s each on 4 vCPUs (AMD EPYC), summing to 33 s.", "Its runs, timed or not, include those on the perfect crystal, and the semilocal search for the defect's structures."]}}